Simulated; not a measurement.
{"formula": "AgCd2InSe4", "space_group": "I-42m", "property": "point defect", "of": {"defect": "F on Se's site"}, "method": {"name": "HSE06 supercell at one k-point, with the atoms held where r²SCAN+rVV10 left them after a search in PBEsol, and corrected for its size", "program": "VASP 6.6.1, with our DFT code for the band gap and the permittivities, and pydefect 0.10.1 for the correction", "known_error": "Twenty donors' levels were 0.13 eV from measured ones on average, but the eight deeper than 0.1 eV were 0.3 off and the worst 1.2."}, "notes": ["Charges from +1 to −1 were calculated, in a supercell of 48 atoms whose images lie 11.4 Å apart. There, at one mean-value k-point, away from Γ, VASP relaxed eight defect structures with PBEsol, and then, with r²SCAN+rVV10, the best at each charge that the defect held. A relaxation stops, often at its first step in the second functional, once it is predicted to gain under 4 meV more in the first or 8 meV in the second, and that gain is counted. One that runs out of steps may have up to 50 meV left. The size correction (after Kumagai and Oba) uses a static permittivity of 10.4 to 10.6 by axis.", "Only the nearest neighbours are listed, so longer bonds may be left out.", "A shallow level's depth isn't the hybrid's own, since the model takes its mass and permittivity from the study in r²SCAN.", "The remaining notes are on the crystal's structure and ground state.", "r²SCAN+rVV10 puts Cu's and Ag's filled d levels too high, so such a compound's gap is typically 0.6 to 1.1 eV too narrow, and can close."], "structure": {"cell": {"a": 6.115, "c": 11.978}, "sites": [["Ag", "2a", 0, 0, 0], ["Cd", "4d", 0, 0.5, 0.25], ["In", "2b", 0, 0, 0.5], ["Se", "8i", 0.2468, 0.2468, 0.3769]], "relaxed_in": "r²SCAN+rVV10", "starting_structure": "a calculated one from the Alexandria database"}, "values": {"host_band_gap_eV": 1.19, "stable_charges": [1, 0], "transition_levels": [{"charges": "+1/0", "above_valence_band_eV": 1.18, "below_conduction_band_eV": 0.01, "kind": "shallow donor"}]}, "ground_state": {"method": "r²SCAN+rVV10", "program": "our DFT code", "energy_above_hull_meV_per_atom": 1, "magnetic_order": "none"}, "notes_on_the_results": {"notes": ["VASP then ran HSE06 on three of the defect's structures and on the perfect cell, with the atoms held. Those are the states that were stable in r²SCAN or might become so, and the hybrid hasn't tested any other charge. The valence-band top is the perfect cell's highest level, moved by r²SCAN's step from its k-point to the true top, and the gap of 1.2 eV is HSE06's by our DFT code.", "As the Fermi level rises through the gap, the defect's charge goes from +1 to 0. (+1/0) is shallow: no deeper state of its electron was found, and a hydrogen-like model with a calculated band mass of 0.1 free-electron masses binds it by roughly 0.013 eV. No negative state was found to be stable in the gap (though the crossing (+1/−1) lies only 0.20 eV inside the conduction band).", "Counting from the valence-band top, the study from r²SCAN+rVV10's energies, in the same gap, has (+1/−1) at 1.18 eV.", "At a charge of +1, it has 1 In at 2.15 Å and 2 Cd at 2.50 to 2.56 Å, where Se had 1 In at 2.59 Å, 1 Ag at 2.64 Å and 2 Cd at 2.64 Å (of which 1 Ag is now 3.67 Å away), and lies 0.6 Å off the site."]}, "run_times": {"this_property": ["Our DFT code, r²SCAN single point, 2 runs (8 atoms): 6 s (75 k-points) and 12 s (200 k-points) on 4 vCPUs (Intel Xeon 6975P-C).", "Our DFT code, r²SCAN single point with band energies, 3 runs (8 atoms): from 8 s (75 k-points, bands at 4 k-points) to 14 s (5×5×5 k-mesh, bands at 70 k-points) on 4 vCPUs, summing to 31 s.", "Our DFT code, HSE06 single point (8 atoms, 75 k-points): 36 s on 16 vCPUs (AMD EPYC).", "Our DFT code, r²SCAN DFPT Γ-point phonons, permittivity and Born charges with their ground state (8 atoms, 200 k-points, further k-points of its own for the field's response): 4.3 min on 4 vCPUs (Intel Xeon 6975P-C).", "pydefect, finite-size charge corrections, 10 runs: 2 to 3 s each on 4 vCPUs, summing to 22 s.", "Its runs, timed or not, include those on the perfect crystal, and the semilocal search for the defect's structures."]}}